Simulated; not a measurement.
{"series": "Guests making the same hops into vacancies of amorphous Hf₄₁Si₁₁N₄₈, in which only the guest changes", "guest": "Nb", "host": "amorphous Hf₄₁Si₁₁N₄₈", "what": "One Nb atom on a site of Hf, hopping into a vacancy of that site's element beside it. A real glass needn't diffuse by vacancies, which can close up, above all when it's warm.", "method": "Plane-wave PAW DFT in our DFT code, in neutral cells at the host's own lattice, with a Gaussian smearing of 0.1 eV and no vibrational terms. r²SCAN relaxed the atoms to about 0.025 eV/Å, and ran climbing-image elastic bands to 0.06, at the one k-point (¼, ¼, ¼) and without the program's default test that a top has only one unstable direction. Its energies are single points with a search for lower electronic states, on a shifted 2×2×2 mesh, with a smooth cutoff centred on 510 eV, and are extrapolated to no smearing. PBEsol and RPBE have the same structures, scaled to the host's volume in that functional, with no relaxation or search of their own, so a very low barrier can come out negative. They start from r²SCAN's state, or for a foreign guest from V to Ni afresh, with a moment on it.", "search": "The learned potential PET-MAD-S 1.6 tried 24 random vacancies, each with up to three of its nearest like atoms. 21 stayed open at both ends of a hop with a barrier, and each took its easiest such hop. r²SCAN ran 12 of them for the host's own atom, and these are among those that it confirmed. So they aren't a fair sample of all its sites, and probably favour that atom over a guest. A guest starts from that atom's band. The potential also relaxed three bowed paths for it, and r²SCAN ran the lowest that went another way, if that was about as low. Other neighbours' hops, and the vacancy's way back round the guest, weren't tried.", "definitions": "The substitution energy is that of exchanging a host atom for the guest, with both elements as reservoirs. It and the binding count from any lower state to which the host relaxed once its atom was put back (host_settled_by_eV). A vacancy's formation energy is against its own element too. The binding is positive where the guest makes the vacancy cheaper to form. The barrier is the path's top over its start. The activation over the host's own atom is the guest's barrier, less that atom's on the same hop and less the binding. An element's reference is its crystal, relaxed in each functional: body-centred cubic Nb; hexagonal close-packed Hf. A rate is (kT/h) exp(−barrier/kT), with that prefactor assumed, for a guest that is already at the start. It ignores the hop back, and so is no rate of diffusion. Neighbours lie within 0.45 Å of the sum of the two covalent radii. Charges and volumes are Bader's, and are null where the program warned of unstable basins at or beside the guest, and for Be, whose charges proved erratic. Moments are Hirshfeld's, and in a host that is otherwise no magnet a small one on the cell alone may be an artefact. atoms_near lists those within 3.6 Å of the guest, by their x, y and z from it in Å. band is at the one k-point, and gives each image's distance of the guest from its start in Å, and its energy in eV. Of the other bands, an unfinished one was usually stopped as too high, so its top is no saddle, and one to no well ends under 0.05 eV below its top. band's_warnings are the program's own codes. estimated_change_at_a_relaxed_volume_eV comes from the pressures and the bulk modulus, and isn't included in any value.", "lab_check": "This sort of host hasn't been checked. In metallic glasses, changes between guests in the main method's mean activation over the host's own atom missed those in measured activation energies of diffusion by 105% of their size.", "known_errors": "Sites differ, and one guest's barriers in one host scatter by a median 60% of their mean. A missed path leaves a barrier too high. Twice as many bowed paths from another seed moved 48 barriers by a mean of 0.000 eV (0.0% of their mean size). Going from the one k-point to the mesh moved 1309 barriers of voids and vacancies by a mean of 0.05 eV (5% of their mean size), and a 3×3×3 mesh then moved 16 voids' barriers by a mean of 0.02 eV (1% of their mean size). VASP's r²SCAN, on the same structures, differed from 23 barriers by a mean of 0.005 eV (0.5% of their mean size). The test of a top's order left 13 voids' barriers unchanged, 12 of them in metallic glasses. Three more, in trial cells of nitrides, gave no comparison, as the repeat found a lower start. No larger cell was tried.", "the_host": {"cells": "3 periodic cells with no surface, chosen from four or five for a low energy and no strong Bragg peak, though so small a cell can be partly ordered or demixed. Learned potentials quenched them from the melt (NEP89, under 1 GPa, at about 600 K/ps; PET-MAD-S 1.6 at about 300 K/ps), with springs to keep hot anions from pairing. The learned PET-MAD-S 1.6 annealed each briefly and kept whichever of 430 or more local disturbances, swaps of unlike atoms among them, lowered it, and r²SCAN relaxed it to about zero stress. Such a glass can still settle further, and a deposited film can be more porous, less pure or crystalline.", "atoms_in_a_cell": {"Hf": 46, "N": 54, "Si": 12}, "in_r²SCAN_without_spin": {"density_g_cm3": 9.89, "one_cell's_rough_bulk_modulus_GPa": 170, "states_at_the_Fermi_level_per_eV_and_atom": 0.15, "mean_Bader_charges_e": {"Hf": 2.19, "N": -1.85, "Si": -0.09}}}, "over_the_hops": {"on_Hf_sites": {"substitution_energy_eV": {"count": 4, "mean": {"r²SCAN": 1.41, "PBEsol": 1.33, "RPBE": 1.28}, "r²SCAN's_range": [0.9, 1.91], "r²SCAN's_standard_error": 0.21, "methods'_agreement_beyond_0.05_eV": {"on_each_member's_sign": {"agree": 4, "disagree": 0}, "on_each_pair's_order": {"agree": 5, "disagree": 0, "too_close_to_tell": 1}}}, "binding_to_the_vacancy_eV": {"count": 4, "mean": {"r²SCAN": -0.31, "PBEsol": -0.23, "RPBE": -0.28}, "r²SCAN's_range": [-0.57, 0.07], "r²SCAN's_standard_error": 0.13, "methods'_agreement_beyond_0.05_eV": {"on_each_member's_sign": {"agree": 4, "disagree": 0}, "on_each_pair's_order": {"agree": 5, "disagree": 0, "too_close_to_tell": 1}}}, "barrier_eV": {"count": 4, "mean": {"r²SCAN": 1.67, "PBEsol": 1.76, "RPBE": 1.57}, "r²SCAN's_range": [1.07, 2.76], "r²SCAN's_standard_error": 0.37, "methods'_agreement_beyond_0.05_eV": {"on_each_member's_sign": {"agree": 4, "disagree": 0}, "on_each_pair's_order": {"agree": 6, "disagree": 0}}}, "activation_over_the_host's_own_atom_eV": {"count": 4, "mean": {"r²SCAN": 0.17, "PBEsol": 0.22, "RPBE": 0.2}, "r²SCAN's_range": [-0.37, 0.77], "r²SCAN's_standard_error": 0.26, "methods'_agreement_beyond_0.05_eV": {"on_each_member's_sign": {"agree": 3, "disagree": 0, "too_close_to_tell": 1}, "on_each_pair's_order": {"agree": 6, "disagree": 0}}}}}, "hops": [{"hop": 1, "cell": 1, "between_sites_of": "Hf", "doubts": ["Some of these results are doubtful; see the notes after them."], "barrier_eV": {"r²SCAN": 1.39, "PBEsol": 1.52, "RPBE": 1.37}, "end_over_start_eV": {"r²SCAN": -0.17, "PBEsol": -0.34, "RPBE": -0.06}, "substitution_energy_eV": {"r²SCAN": 1.44, "PBEsol": 1.36, "RPBE": 1.3}, "binding_to_the_vacancy_eV": {"r²SCAN": -0.57, "PBEsol": -0.46, "RPBE": -0.54}, "activation_over_the_host's_own_atom_eV": {"r²SCAN": 0.77, "PBEsol": 0.79, "RPBE": 0.77}, "barrier_of_the_host's_own_atom_eV": {"r²SCAN": 1.19, "PBEsol": 1.19, "RPBE": 1.15}, "vacancy's_formation_energy_with_no_guest_eV": {"r²SCAN": 2.81, "PBEsol": 3.36, "RPBE": 2.31}, "log10_of_the_hop's_rate_per_s": {"100 °C": {"r²SCAN": -5.8, "PBEsol": -7.6, "RPBE": -5.7, "spread": 1.9}, "400 °C": {"r²SCAN": 2.8, "PBEsol": 1.8, "RPBE": 2.9, "spread": 1.1}}, "in_r²SCAN": {"with_no_vacancy": {"distance_from_the_site_Å": 0.1, "neighbours": {"Hf": {"count": 8, "shortest_Å": 2.98, "mean_Å": 3.33}, "N": {"count": 5, "shortest_Å": 2.18, "mean_Å": 2.32}, "Si": {"count": 3, "shortest_Å": 2.54, "mean_Å": 2.82}}, "volume_Å³": 13.1, "moment_μB": 0.0}, "at_the_start": {"neighbours": {"Hf": {"count": 8, "shortest_Å": 3.29, "mean_Å": 3.52}, "N": {"count": 5, "shortest_Å": 2.17, "mean_Å": 2.3}, "Si": {"count": 3, "shortest_Å": 2.53, "mean_Å": 2.74}}, "charge_e": 1.82, "volume_Å³": 13.2, "moment_μB": 0.3, "cell's_moment_μB": 0.7, "moment's_size_in_each_method_μB": {"r²SCAN": 0.3, "PBEsol": 0.0, "RPBE": 0.0}, "atoms_near": "N 1.30 -1.50 -0.88; N -0.33 0.85 -2.08; N 0.82 2.12 -0.11; N 0.98 -0.81 1.97; N -1.05 1.40 1.70; Si -2.26 -1.12 -0.13; Si -0.54 2.37 -1.27; Si 0.72 -2.86 0.09; Hf -0.06 0.47 3.25; Hf -1.18 -2.54 1.98; N 3.46 0.08 0.03; Hf 2.89 0.34 1.99; Hf 0.30 3.10 1.68; Hf -2.78 0.13 2.21; Hf -1.73 -0.45 -3.09"}, "at_the_top": {"neighbours": {"Hf": {"count": 6, "shortest_Å": 3.3, "mean_Å": 3.42}, "N": {"count": 4, "shortest_Å": 1.95, "mean_Å": 2.06}, "Si": {"count": 1, "shortest_Å": 2.78, "mean_Å": 2.78}}, "charge_e": 2.09, "volume_Å³": 13.8, "moment_μB": 0.7, "cell's_moment_μB": 1.0, "moment's_size_in_each_method_μB": {"r²SCAN": 0.7, "PBEsol": 0.5, "RPBE": 0.7}, "atoms_near": "N 0.30 -1.91 -0.22; N -1.37 0.68 -1.28; N -0.25 1.99 0.70; N 2.04 -0.06 0.72; Si -1.67 2.19 -0.42; N -0.11 -1.02 2.83; N 1.14 2.19 -2.06; Si -0.40 -3.09 0.90; Hf 2.46 -2.15 0.50; Hf 1.71 0.12 2.85; Hf -0.41 1.00 -3.19; Hf -0.54 -2.74 -1.97; Si -3.12 -1.26 0.63; Hf 1.15 3.22 -0.33; N 2.17 -0.46 -2.73; N -0.85 -1.12 -3.30"}, "moving_most_across_the_top": "the guest", "at_the_end": {"neighbours": {"Hf": {"count": 8, "shortest_Å": 3.02, "mean_Å": 3.36}, "N": {"count": 6, "shortest_Å": 2.01, "mean_Å": 2.21}, "Si": {"count": 1, "shortest_Å": 3.03, "mean_Å": 3.03}}, "charge_e": 2.06, "volume_Å³": 12.3, "moment_μB": 0.0}, "jump_Å": 2.69, "neighbours_left_behind": 10, "other_atoms_that_moved_over_1_Å": [], "band": [[0.0, 0.0], [0.3, 0.3], [0.9, 0.82], [1.4], [2.1, 0.56], [2.6, -0.04], [2.7, -0.09], [2.7, -0.08]], "band's_warnings": ["neb_end_point"], "moved_with_spin": false, "rise_in_the_cell's_pressure_from_start_to_top_GPa": 0.83, "estimated_change_at_a_relaxed_volume_eV": {"barrier": 0.01}}, "notes_on_the_results": {"doubts": ["The single points' electronic states put r²SCAN's barrier about 0.2 eV lower than those in which the atoms were moved."]}}, {"hop": 2, "cell": 1, "between_sites_of": "Hf", "barrier_eV": {"r²SCAN": 1.46, "PBEsol": 1.66, "RPBE": 1.53}, "end_over_start_eV": {"r²SCAN": -0.44, "PBEsol": -0.39, "RPBE": -0.43}, "substitution_energy_eV": {"r²SCAN": 0.9, "PBEsol": 0.93, "RPBE": 0.84}, "binding_to_the_vacancy_eV": {"r²SCAN": -0.33, "PBEsol": -0.28, "RPBE": -0.29}, "activation_over_the_host's_own_atom_eV": {"r²SCAN": 0.44, "PBEsol": 0.58, "RPBE": 0.45}, "barrier_of_the_host's_own_atom_eV": {"r²SCAN": 1.35, "PBEsol": 1.35, "RPBE": 1.36}, "vacancy's_formation_energy_with_no_guest_eV": {"r²SCAN": 2.23, "PBEsol": 2.63, "RPBE": 1.91}, "log10_of_the_hop's_rate_per_s": {"100 °C": {"r²SCAN": -6.8, "PBEsol": -9.5, "RPBE": -7.7, "spread": 2.7}, "400 °C": {"r²SCAN": 2.2, "PBEsol": 0.7, "RPBE": 1.7, "spread": 1.5}}, "in_r²SCAN": {"with_no_vacancy": {"distance_from_the_site_Å": 0.1, "neighbours": {"Hf": {"count": 9, "shortest_Å": 3.06, "mean_Å": 3.19}, "N": {"count": 4, "shortest_Å": 2.2, "mean_Å": 2.31}, "Si": {"count": 2, "shortest_Å": 2.64, "mean_Å": 2.66}}, "charge_e": 1.08, "volume_Å³": 16.2, "moment_μB": 0.0}, "at_the_start": {"neighbours": {"Hf": {"count": 8, "shortest_Å": 3.05, "mean_Å": 3.2}, "N": {"count": 4, "shortest_Å": 2.18, "mean_Å": 2.3}, "Si": {"count": 2, "shortest_Å": 2.68, "mean_Å": 2.72}}, "charge_e": 1.35, "volume_Å³": 15.6, "moment_μB": 0.0, "atoms_near": "N -1.40 0.90 -1.41; N 1.09 1.87 -0.79; N 2.17 -0.24 0.80; N -2.06 -1.14 0.38; Si 1.03 -1.60 -1.88; Si -1.06 1.77 1.83; Hf 2.02 1.91 1.26; Hf -0.15 0.43 -3.07; Hf -0.91 2.90 -0.73; Hf -2.43 -1.35 -1.60; Hf 2.74 0.56 -1.59; Hf 2.23 -2.30 0.33; Hf -3.09 0.92 0.39; Hf -1.97 -1.05 2.57"}, "at_the_top": {"neighbours": {"Hf": {"count": 5, "shortest_Å": 2.87, "mean_Å": 3.22}, "N": {"count": 3, "shortest_Å": 1.98, "mean_Å": 2.18}, "Si": {"count": 2, "shortest_Å": 2.73, "mean_Å": 2.8}}, "charge_e": 1.46, "volume_Å³": 16.1, "moment_μB": 0.7, "cell's_moment_μB": 1.1, "moment's_size_in_each_method_μB": {"r²SCAN": 0.7, "PBEsol": 0.3, "RPBE": 0.6}}, "moving_most_across_the_top": "the guest", "at_the_end": {"neighbours": {"Hf": {"count": 6, "shortest_Å": 2.99, "mean_Å": 3.14}, "N": {"count": 4, "shortest_Å": 2.09, "mean_Å": 2.19}, "Si": {"count": 1, "shortest_Å": 2.5, "mean_Å": 2.5}}, "charge_e": 1.48, "volume_Å³": 15.1, "moment_μB": 0.0}, "jump_Å": 3.29, "neighbours_left_behind": 11, "other_atoms_that_moved_over_1_Å": [], "band": [[0.0, 0.0], [0.2, 0.93], [0.6, 0.57], [0.7, 0.53], [1.0, 1.09], [1.5, 1.5], [2.0, 1.56], [2.5, 0.48], [2.8, -0.06], [3.0, -0.11], [3.3, -0.41]], "moved_with_spin": false, "rise_in_the_cell's_pressure_from_start_to_top_GPa": 0.76, "estimated_change_at_a_relaxed_volume_eV": {"barrier": 0.01}}}, {"hop": 3, "cell": 2, "between_sites_of": "Hf", "barrier_eV": {"r²SCAN": 2.76, "PBEsol": 2.79, "RPBE": 2.53}, "end_over_start_eV": {"r²SCAN": 0.49, "PBEsol": 0.26, "RPBE": 0.57}, "substitution_energy_eV": {"r²SCAN": 1.41, "PBEsol": 1.3, "RPBE": 1.31}, "binding_to_the_vacancy_eV": {"r²SCAN": 0.07, "PBEsol": 0.09, "RPBE": 0.11}, "activation_over_the_host's_own_atom_eV": {"r²SCAN": -0.15, "PBEsol": -0.03, "RPBE": -0.12}, "barrier_of_the_host's_own_atom_eV": {"r²SCAN": 2.84, "PBEsol": 2.73, "RPBE": 2.54}, "log10_of_the_hop's_rate_per_s": {"100 °C": {"r²SCAN": -24.3, "PBEsol": -24.7, "RPBE": -21.3, "spread": 3.4}, "400 °C": {"r²SCAN": -7.5, "PBEsol": -7.7, "RPBE": -5.8, "spread": 1.9}}, "in_r²SCAN": {"with_no_vacancy": {"distance_from_the_site_Å": 0.1, "neighbours": {"Hf": {"count": 9, "shortest_Å": 3.11, "mean_Å": 3.47}, "N": {"count": 4, "shortest_Å": 2.0, "mean_Å": 2.22}, "Si": {"count": 2, "shortest_Å": 2.68, "mean_Å": 2.71}}, "charge_e": 1.67, "volume_Å³": 14.3, "moment_μB": 0.0}, "at_the_start": {"neighbours": {"Hf": {"count": 6, "shortest_Å": 3.25, "mean_Å": 3.44}, "N": {"count": 3, "shortest_Å": 1.91, "mean_Å": 1.99}, "Si": {"count": 2, "shortest_Å": 2.63, "mean_Å": 2.71}}, "charge_e": 2.01, "volume_Å³": 13.2, "moment_μB": 0.0, "cell's_moment_μB": 0.7, "atoms_near": "N -1.89 0.18 0.26; N 0.51 -1.93 0.20; N 0.25 1.21 -1.65; Si 1.35 1.77 1.41; Si 0.18 -0.04 2.78; N 2.25 -0.84 -1.77; Hf -2.32 0.48 2.22; Hf 1.30 2.86 -1.04; Hf 1.13 0.25 -3.22; Hf 2.63 -2.22 -0.19; Hf -3.08 -1.58 -0.05"}, "at_the_top": {"neighbours": {"Hf": {"count": 5, "shortest_Å": 3.0, "mean_Å": 3.41}, "N": {"count": 2, "shortest_Å": 1.89, "mean_Å": 1.95}, "Si": {"count": 2, "shortest_Å": 2.59, "mean_Å": 2.66}}, "charge_e": 1.69, "volume_Å³": 17.2, "moment_μB": 0.4, "cell's_moment_μB": 0.5, "moment's_size_in_each_method_μB": {"r²SCAN": 0.4, "PBEsol": 0.0, "RPBE": 0.2}, "atoms_near": "N -1.71 -0.77 0.26; N 0.81 0.40 -1.80; Si 1.99 0.88 1.40; Si 0.75 -1.09 2.39; Hf 1.98 1.95 -1.15; Hf -1.86 -0.61 2.31; N 0.39 3.06 -0.47; N 0.97 -3.30 0.26; Hf 0.25 1.51 3.21"}, "moving_most_across_the_top": "the guest", "at_the_end": {"neighbours": {"Hf": {"count": 7, "shortest_Å": 3.14, "mean_Å": 3.4}, "N": {"count": 5, "shortest_Å": 1.89, "mean_Å": 2.12}, "Si": {"count": 1, "shortest_Å": 3.1, "mean_Å": 3.1}}, "charge_e": 2.32, "volume_Å³": 11.6, "moment_μB": 0.0}, "jump_Å": 2.97, "neighbours_left_behind": 7, "other_atoms_that_moved_over_1_Å": [], "band": [[0.0, 0.0], [0.1, 0.26], [0.6, 1.83], [1.2, 2.78], [1.7, 2.41], [2.2, 1.67], [2.5, 1.12], [2.8, 0.67], [3.0, 0.52]], "moved_with_spin": false, "rise_in_the_cell's_pressure_from_start_to_top_GPa": 0.78, "estimated_change_at_a_relaxed_volume_eV": {"barrier": -0.05}}}, {"hop": 4, "cell": 3, "between_sites_of": "Hf", "barrier_eV": {"r²SCAN": 1.07, "PBEsol": 1.09, "RPBE": 0.86}, "end_over_start_eV": {"r²SCAN": 0.42, "PBEsol": 0.52, "RPBE": 0.21}, "substitution_energy_eV": {"r²SCAN": 1.91, "PBEsol": 1.73, "RPBE": 1.69}, "binding_to_the_vacancy_eV": {"r²SCAN": -0.39, "PBEsol": -0.29, "RPBE": -0.39}, "activation_over_the_host's_own_atom_eV": {"r²SCAN": -0.37, "PBEsol": -0.44, "RPBE": -0.3}, "barrier_of_the_host's_own_atom_eV": {"r²SCAN": 1.84, "PBEsol": 1.82, "RPBE": 1.55}, "vacancy's_formation_energy_with_no_guest_eV": {"r²SCAN": 2.15, "PBEsol": 2.54, "RPBE": 1.77}, "log10_of_the_hop's_rate_per_s": {"100 °C": {"r²SCAN": -1.5, "PBEsol": -1.8, "RPBE": 1.3, "spread": 3.1}, "400 °C": {"r²SCAN": 5.1, "PBEsol": 5.0, "RPBE": 6.7, "spread": 1.7}}, "in_r²SCAN": {"with_no_vacancy": {"distance_from_the_site_Å": 0.1, "neighbours": {"Hf": {"count": 10, "shortest_Å": 3.06, "mean_Å": 3.23}, "N": {"count": 6, "shortest_Å": 1.98, "mean_Å": 2.24}}, "charge_e": 1.79, "volume_Å³": 13.3, "moment_μB": 0.0}, "at_the_start": {"neighbours": {"Hf": {"count": 9, "shortest_Å": 3.07, "mean_Å": 3.3}, "N": {"count": 7, "shortest_Å": 1.99, "mean_Å": 2.27}}, "charge_e": 2.35, "volume_Å³": 10.7, "moment_μB": 0.0}, "at_the_top": {"neighbours": {"Hf": {"count": 8, "shortest_Å": 3.05, "mean_Å": 3.41}, "N": {"count": 3, "shortest_Å": 1.95, "mean_Å": 1.97}, "Si": {"count": 1, "shortest_Å": 2.58, "mean_Å": 2.58}}, "charge_e": 1.96, "volume_Å³": 13.5, "moment_μB": 0.0, "cell's_moment_μB": 0.6, "atoms_near": "N 1.32 -1.08 0.95; N -0.81 0.51 1.71; N -0.17 -0.27 -1.99; Si 0.65 2.48 -0.27; N -2.72 -0.51 -0.53; Hf 0.03 -1.16 2.82; Hf -2.72 1.03 0.96; Hf 1.42 -1.73 -2.24; Hf 1.00 1.42 -2.65; N 0.28 -3.02 -0.96; Hf -2.32 -0.24 -2.64"}, "moving_most_across_the_top": "the guest", "at_the_end": {"neighbours": {"Hf": {"count": 7, "shortest_Å": 3.09, "mean_Å": 3.32}, "N": {"count": 4, "shortest_Å": 1.93, "mean_Å": 2.02}, "Si": {"count": 1, "shortest_Å": 2.75, "mean_Å": 2.75}}, "charge_e": 2.17, "volume_Å³": 12.0, "moment_μB": 0.0}, "jump_Å": 2.76, "neighbours_left_behind": 10, "other_atoms_that_moved_over_1_Å": [], "band": [[0.0, 0.0], [0.5, 0.03], [0.9, 0.51], [1.7, 1.09], [2.1, 0.94], [2.4, 0.93], [2.6, 0.7], [2.8, 0.41]], "moved_with_spin": false, "rise_in_the_cell's_pressure_from_start_to_top_GPa": 0.36, "estimated_change_at_a_relaxed_volume_eV": {"barrier": 0.01}}}], "run_times": ["r²SCAN relaxations and elastic bands in our DFT code, for a hop into a vacancy, 3 runs (111 atoms): 30 to 61 s each on one H200.", "searches for lower electronic states, and single points in r²SCAN, PBEsol and RPBE, in our DFT code, 4 runs (111 atoms): 88 to 155 s each on one H200.", "a search for paths on the learned potential PET-MAD-S 1.6, 4 runs (111 atoms): 427 to 904 s each on 4 vCPUs (AMD EPYC, Intel Xeon).", "r²SCAN relaxations and elastic bands in our DFT code, for a hop into a vacancy, 5 runs (111 atoms): 30 to 57 s each on one H100.", "searches for lower electronic states, and single points in r²SCAN, PBEsol and RPBE, in our DFT code, 11 runs (111 to 112 atoms): 39 to 174 s each on one H100.", "r²SCAN relaxations in our DFT code, of a guest on the host's site, 4 runs (112 atoms): 167 to 513 s each on 8 vCPUs (AMD EPYC, AMD EPYC 9755, Intel Xeon).", "r²SCAN relaxation of an element's crystal in our DFT code, 2 runs (1 to 2 atoms): 9 to 15 s each on 8 vCPUs (AMD EPYC).", "PBEsol relaxation of an element's crystal in our DFT code, 2 runs (1 to 2 atoms): 7 to 10 s each on 8 vCPUs (AMD EPYC).", "RPBE relaxation of an element's crystal in our DFT code, 2 runs (1 to 2 atoms): 6 to 11 s each on 8 vCPUs (AMD EPYC)."]}